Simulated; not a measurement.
{"formula": "Cu2ZrF8", "space_group": "I222", "property": "surface energy and band edges", "of": {"face": "(0 1 1)", "termination": "F, with CuF at 1.53 Å beneath it as cut"}, "method": {"name": "r²SCAN on a slab, with HSE06 for the band edges that are marked so", "program": "dft", "known_error": "Magnets with a gap are untested, and on ten faces of other crystals ionisation energies were on average 0.8 eV too low in r²SCAN and 0.4 eV off in HSE06, and up to 1.7 and 1.1 too low."}, "notes": ["The slab was started in the crystal's magnetic order, and no other was tried at the face.", "The band edges are the crystal's own, and leave out the face's states in the gap.", "The moments are sizes, for each element's outermost atoms, however deep those lie. Each is within a sphere whose radius is about 0.4 of its atom's shortest bond, so a change in that bond at the face changes the value by that alone.", "The cut isn't flat, but goes round some atoms.", "The cut breaks 6.9 Zr–F (2.12 Å) bonds per nm², besides 6.9 Cu–F (2.60 Å) contacts, for the two new faces together.", "The slab's atoms weren't shaken in DFT, so any distortion that orders the orbitals at the face may have been missed. In our tests with a U on six faces whose ions have a choice of orbitals, shaking lowered two surface energies, by 12 and 23%.", "The slab is bare and stoichiometric. A learned potential (PET-OMat) chose its cut and starting positions, from which r²SCAN relaxed it, with its middle held. A reconstruction may have been missed.", "The remaining notes are on the crystal's structure and ground state.", "r²SCAN can choose the wrong magnetic order, or give one to a crystal that really has none."], "caution": "The crystal's structure or ground state is in some doubt; see the notes after the results.", "values": {"surface_energy_J_per_m2": 0.65, "ionisation_energy_eV": 9.6, "electron_affinity_eV": 7.51, "ionisation_energy_hse06_eV": 11.69, "electron_affinity_hse06_eV": 6.26, "gap_at_face_eV": 1.06, "filled_surface_states_above_valence_top_eV": 1.03, "tensile_surface_stress_averaged_over_directions_N_per_m": -0.1, "outer_atoms_move_out_from_slab_middle_A": {"F": -0.35}, "moment_within_spheres_of_topmost_atoms_μB": {"Cu": 0.7}, "their_moment_within_spheres_in_the_crystal_μB": {"Cu": 0.77}}, "structure": {"cell": {"a": 5.18, "b": 5.412, "c": 9.886}, "sites": [["Cu", "4i", 0, 0, 0.268], ["Zr", "2b", 0.5, 0, 0], ["F", "8k", 0.1699, 0.1974, 0.6022], ["F", "8k", 0.2202, 0.1417, 0.8642]], "relaxed_in": "r²SCAN", "starting_structure": "a calculated one from the Alexandria database", "slab": {"atoms": 110, "thickness_A": 23.7, "surface_cell": {"a": 5.18, "b": 11.27, "gamma": 90.0}}}, "ground_state": {"method": "r²SCAN", "program": "dft", "energy_above_hull_meV_per_atom": 38, "magnetic_order": "antiferromagnetic"}, "notes_on_the_results": {"notes": ["Another cut of this face gives 0.54 J/m².", "The remaining notes are on the crystal's structure and ground state.", "Without a U, the gap in r²SCAN of a compound with moments on an open d shell can be several times too narrow."]}, "run_times": {"this_property": ["The learned potential PET-OMat, first guess at the structure, which DFT may not use (22 atoms): 9 s on 4 vCPUs (AMD EPYC).", "The learned potential PET-OMat, screening and relaxations of candidate slabs, 4 runs: from 2.1 min (at most 96 atoms, 1 face) to 5.8 min (at most 96 atoms, 11 faces) on 16 vCPUs, summing to 14 min.", "r²SCAN relaxation in a fixed cell, 10 runs (spin-polarised, cell with vacuum): from 44 s (44 atoms, 12 k-points, 6 steps) to 4.5 min (132 atoms, 4 k-points, 9 steps) on 16 vCPUs (AMD EPYC), summing to 21 min.", "r²SCAN single point, 15 runs (spin-polarised, cell with vacuum): from 15 s (44 atoms, 9 k-points) to 3.0 min (132 atoms, 8 k-points) on 16 vCPUs (AMD EPYC), summing to 14 min.", "r²SCAN single point, 3 runs (22 atoms, spin-polarised): from 34 s to 43 s (both of those: 48 k-points) on 4 vCPUs (AMD EPYC), summing to 1.9 min.", "r²SCAN single point with band energies, 5 runs (spin-polarised, cell with vacuum): from 99 s (66 atoms, 16 k-points, bands at 28 k-points) to 5.1 min (132 atoms, 8 k-points, bands at 13 k-points) on 16 vCPUs (AMD EPYC), summing to 18 min.", "r²SCAN single point with band energies (22 atoms, 32 k-points, bands at 1 k-point, spin-polarised): 28 s on 4 vCPUs (AMD EPYC).", "HSE06 single point with band energies (22 atoms, 32 k-points, bands at 1 k-point, spin-polarised): 56 s on 16 vCPUs (AMD EPYC).", "HSE06 single point, 5 runs (spin-polarised, cell with vacuum): from 2.5 min (44 atoms, 9 k-points) to 6.5 min (88 atoms, 3 k-points) on 16 vCPUs (AMD EPYC), summing to 23 min.", "Together these used 24 vCPU-hours.", "These runs were for 5 cuts of its faces together."]}}